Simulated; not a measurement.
{"material": "amorphous SiO₂/largely crystalline HfO₂ with an oxide layer of 75% Y and 25% Mo", "family": "dipole layers between amorphous silica and largely crystalline hafnia", "design": {"dopant": "Y", "codopant": "Mo", "share": 25}, "added_cations_1e14_per_cm2": {"Mo": 1.81, "Y": 5.44}, "method": "Learned potentials made this structure. NEP89 quenched the two films, and PET-MAD relaxed them, and then, with every mass set to 25 u, melted the middle of the stack at 5000 K, held it at 3200 K for 4.5 ps, cooled it to 1400 K in 9 ps and then to 100 K, and relaxed it. r²SCAN at 500 eV (PAW, Γ point, dipole correction) then relaxed it for up to 12 steps, towards 0.12 eV/Å. Atoms tagged 0 stayed where the potentials put them, and those tagged 2 moved as one body. The undoped stacks' and crystalline oxides' values were calculated beforehand in the DFT code, with the same PAW files. A threshold shift is the vacuum step of a blank, which is the same stack with a layer of HfO₂, less this stack's.", "check_against_measurements": "This method missed its check: for six elements, differences between mean shifts were 0.32 V off, where 0.25 was allowed and predicting no change gives 0.44. That supports a large change's direction, and not its size. The other quantities are unchecked. No measured shift was compared for Mo. Measured with Y alone, in other stacks: −0.14 V for 0.1 nm of its oxide, and −0.22 V for 0.7 nm (Zheng et al., IEEE Transactions on Electron Devices, 2022).", "limits": "There is no silicon channel, gate metal or fixed charge, and the layer was put at the interface by hand. The potentials have no explicit long-range electrostatics. PET-MAD's energies favour large dipoles more than r²SCAN's do, so it probably exaggerates differences between layers. The slab's free faces can set its gap. The melt's height is fixed by an assumed volume for each oxide, which the added thickness mostly repeats.", "note": "This is one small glass. Its step scatters from glass to glass by 0.6 to 1.2 V, depending on the layer, so only the mean of many is a prediction. A state's shares are as the DFT code divides it among the atoms, and another division would give other shares.", "zero_of_the_shifts": "The blank only adds HfO₂ to HfO₂, which should shift nothing, yet its vacuum step lies 0.26 ± 0.05 V from that of the stack with no layer, for an unknown cause. So the zero of these shifts is unsure by about that much, and those from the blank were mostly more negative than the measured ones.", "threshold_shift_of_all_cells_V": {"mean": -0.419, "standard_error": 0.08, "cells": 128, "mean_from_the_stack_with_no_layer": -0.154}, "r2SCAN": {"vacuum_step_hafnia_less_silica_eV": -0.003, "slab_gap_eV": 2.204, "highest_filled_state_shares": {"Si": 0.0, "O": 0.95, "Hf": 0.05, "Mo": 0.0, "Y": 0.0}, "lowest_empty_state_shares": {"Si": 0.01, "O": 0.39, "Hf": 0.03, "Mo": 0.56, "Y": 0.01}, "threshold_shift_V": -0.394, "largest_force_left_eV_per_angstrom": 0.099, "dopants": {"Mo": {"effective_coordination_number": 4.88, "oxygen_bond_angstrom": 1.85, "share_of_its_oxygens_on_Si": 0.18, "share_of_its_oxygens_on_Hf": 0.64}, "Y": {"effective_coordination_number": 5.44, "oxygen_bond_angstrom": 2.285, "share_of_its_oxygens_on_Si": 0.31, "share_of_its_oxygens_on_Hf": 0.62}}, "Si_O_Si_bridges": 44, "oxygens_on_one_Si": 8, "O_O_bonds": 0}, "structure_from_the_learned_potentials": {"cell_angstrom": [10.5, 10.5, 31.0], "elements": "Si O O Si Si Si Si O O Si Si O Si O O O O O O Si O O Si O O O O Si O Si O Si O O O O O O Si O O O Si O Si O Si Si O Si O Si Si O O Si O O O O O O O Si O Si O O O O O O O O O O Hf O O O O O O Hf Hf O Hf Hf Hf Hf O Hf O O Hf Hf Hf O O O O O O Hf Hf O O O O O O O Hf O O Hf O O O O O Hf O Hf O O O O O O O Hf O Hf O Hf Hf O O O Hf O Hf Hf O O O Mo O O O Y O O Y Y O O Y O Mo O O Y O O Y", "tags": "11100111110010101000110110011010100010101011100001110010100110110111010111121121121111111211121121112122112111212211122121112212122112112111221111111111111111111111111", "positions_angstrom": [[2.261, 2.65, 14.638], [6.989, 1.515, 13.046], [2.956, 8.248, 11.497], [3.596, 3.694, 6.806], [5.059, 10.08, 8.626], [8.559, 1.659, 13.133], [5.022, 5.131, 12.384], [9.431, 1.152, 11.894], [8.91, 6.792, 11.979], [2.522, 6.77, 11.944], [6.963, 6.134, 8.393], [6.933, 4.547, 8.684], [10.481, 0.074, 11.335], [4.485, 0.013, 5.415], [9.067, 3.126, 13.536], [4.47, 0.942, 7.929], [3.401, 2.299, 10.607], [0.477, 1.61, 8.073], [4.698, 9.013, 7.478], [1.615, 8.083, 7.264], [5.261, 4.06, 13.512], [10.24, 5.78, 9.556], [4.222, 6.594, 6.758], [2.039, 8.508, 16.524], [7.962, 4.289, 10.859], [10.227, 4.294, 7.415], [6.672, 10.283, 8.792], [4.228, 9.232, 11.427], [2.881, 2.231, 13.206], [5.058, 1.201, 6.412], [9.762, 5.501, 14.14], [3.952, 9.093, 6.014], [9.98, 10.414, 9.84], [4.401, 7.62, 5.478], [2.312, 8.982, 6.055], [0.42, 6.954, 7.192], [1.121, 6.938, 12.76], [8.428, 6.353, 7.69], [4.443, 3.339, 9.896], [5.656, 6.439, 7.501], [1.467, 0.705, 11.464], [4.059, 3.789, 8.353], [2.879, 1.393, 11.838], [4.678, 4.643, 10.861], [7.29, 3.328, 9.628], [4.502, 2.638, 5.962], [7.608, 0.792, 7.893], [0.862, 3.185, 7.89], [8.03, 2.126, 8.765], [10.177, 7.671, 12.694], [1.768, 1.391, 15.517], [0.845, 4.887, 10.391], [9.959, 5.845, 7.931], [2.048, 3.235, 6.79], [10.367, 9.096, 11.966], [10.395, 0.1, 8.326], [7.131, 6.748, 9.907], [1.39, 3.783, 9.316], [3.802, 5.15, 6.157], [4.231, 9.719, 9.904], [3.887, 0.159, 12.245], [8.996, 0.065, 7.464], [0.256, 4.32, 11.809], [7.704, 5.924, 11.195], [0.916, 9.347, 8.065], [10.304, 4.191, 13.41], [5.894, 2.597, 10.017], [3.762, 6.114, 12.762], [6.688, 1.162, 6.577], [2.125, 5.83, 10.691], [2.917, 7.122, 7.673], [9.762, 8.054, 14.221], [3.274, 7.828, 22.014], [1.61, 3.234, 20.841], [7.786, 7.345, 19.263], [6.661, 0.162, 25.585], [8.075, 1.75, 19.348], [5.534, 1.138, 15.509], [8.591, 5.938, 23.945], [3.724, 6.543, 16.601], [3.232, 3.34, 18.718], [9.855, 3.898, 23.203], [3.652, 10.249, 16.815], [5.486, 6.56, 20.777], [3.233, 4.59, 17.129], [9.749, 2.048, 20.474], [5.567, 0.358, 17.346], [5.253, 3.178, 19.215], [0.18, 2.288, 22.269], [5.188, 5.738, 24.454], [9.041, 7.324, 21.818], [5.498, 2.208, 22.63], [3.76, 5.586, 20.807], [3.501, 9.33, 24.413], [5.651, 9.928, 20.766], [10.258, 5.8, 22.718], [7.527, 7.516, 23.238], [9.111, 9.903, 20.957], [6.521, 2.13, 17.923], [2.155, 9.846, 19.147], [6.573, 4.74, 25.428], [1.213, 1.474, 18.499], [0.293, 7.439, 23.708], [5.421, 9.781, 24.394], [2.583, 8.065, 20.11], [6.408, 8.318, 21.665], [7.335, 2.605, 23.495], [6.107, 6.009, 22.635], [3.877, 0.236, 21.467], [4.189, 2.801, 21.099], [1.913, 2.401, 23.329], [10.336, 5.316, 20.756], [2.665, 0.473, 23.157], [5.986, 7.809, 24.565], [8.642, 3.481, 18.564], [9.87, 7.086, 19.909], [9.031, 0.575, 14.31], [6.306, 0.194, 22.777], [4.547, 4.025, 23.431], [10.15, 8.621, 18.529], [3.434, 6.47, 24.956], [2.956, 4.236, 22.068], [6.235, 4.956, 19.791], [0.118, 10.372, 19.789], [8.469, 9.196, 23.856], [9.813, 0.73, 23.3], [0.724, 8.448, 20.947], [8.825, 2.325, 25.534], [7.262, 5.04, 15.773], [1.761, 5.564, 22.922], [4.381, 1.216, 23.981], [1.65, 0.078, 16.977], [1.288, 4.816, 17.115], [8.103, 0.854, 24.415], [7.613, 10.2, 16.494], [10.091, 9.198, 22.643], [8.227, 3.981, 24.63], [9.177, 0.375, 18.418], [1.343, 0.674, 21.35], [6.509, 1.945, 20.698], [2.384, 7.597, 23.712], [1.379, 9.528, 23.461], [8.179, 8.975, 18.145], [2.743, 1.518, 19.954], [5.542, 8.672, 17.055], [4.472, 1.059, 18.988], [1.062, 3.65, 14.268], [3.931, 8.324, 16.274], [9.666, 5.862, 18.255], [4.256, 8.581, 14.609], [3.418, 3.434, 15.52], [5.783, 10.321, 13.66], [4.657, 8.29, 19.807], [5.598, 8.828, 12.067], [5.866, 3.335, 15.393], [0.476, 6.899, 16.898], [8.545, 7.784, 16.446], [5.268, 4.31, 17.434], [0.263, 3.934, 19.009], [1.54, 6.83, 18.998], [8.804, 9.538, 15.254], [6.758, 10.183, 19.088], [10.377, 9.811, 16.15], [7.548, 5.332, 17.932], [6.526, 5.946, 12.365], [7.386, 8.856, 14.227], [7.892, 6.543, 14.425]]}, "structure_after_r2SCAN": {"cell_angstrom": [10.5, 10.5, 31.0], "elements": "Si O O Si Si Si Si O O Si Si O Si O O O O O O Si O O Si O O O O Si O Si O Si O O O O O O Si O O O Si O Si O Si Si O Si O Si Si O O Si O O O O O O O Si O Si O O O O O O O O O O Hf O O O O O O Hf Hf O Hf Hf Hf Hf O Hf O O Hf Hf Hf O O O O O O Hf Hf O O O O O O O Hf O O Hf O O O O O Hf O Hf O O O O O O O Hf O Hf O Hf Hf O O O Hf O Hf Hf O O O Mo O O O Y O O Y Y O O Y O Mo O O Y O O Y", "tags": "11100111110010101000110110011010100010101011100001110010100110110111010111121121121111111211121121112122112111212211122121112212122112112111221111111111111111111111111", "positions_angstrom": [[1.996, 2.492, 14.646], [6.752, 1.35, 13.12], [2.78, 8.222, 11.4], [3.596, 3.694, 6.806], [5.059, 10.08, 8.626], [8.323, 1.52, 13.125], [4.891, 5.116, 12.384], [9.152, 1.008, 11.851], [8.808, 6.762, 11.967], [2.391, 6.764, 11.957], [6.963, 6.134, 8.393], [6.933, 4.547, 8.684], [10.329, 0.036, 11.356], [4.485, 0.013, 5.415], [8.827, 3.011, 13.428], [4.47, 0.942, 7.929], [3.337, 2.267, 10.635], [0.477, 1.61, 8.073], [4.698, 9.013, 7.478], [1.615, 8.083, 7.264], [5.063, 4.04, 13.518], [10.193, 5.752, 9.556], [4.222, 6.594, 6.758], [1.703, 8.328, 16.5], [7.884, 4.272, 10.874], [10.227, 4.294, 7.415], [6.672, 10.283, 8.792], [4.07, 9.189, 11.392], [2.74, 2.151, 13.249], [5.058, 1.201, 6.412], [9.537, 5.363, 14.098], [3.952, 9.093, 6.014], [9.961, 10.367, 9.826], [4.401, 7.62, 5.478], [2.312, 8.982, 6.055], [0.42, 6.954, 7.192], [1.0, 6.916, 12.794], [8.428, 6.353, 7.69], [4.383, 3.309, 9.907], [5.656, 6.439, 7.501], [1.273, 0.766, 11.508], [4.059, 3.789, 8.353], [2.735, 1.37, 11.849], [4.584, 4.621, 10.857], [7.252, 3.317, 9.625], [4.502, 2.638, 5.962], [7.608, 0.792, 7.893], [0.862, 3.185, 7.89], [8.03, 2.126, 8.765], [10.039, 7.631, 12.727], [1.5, 1.216, 15.497], [0.763, 4.836, 10.404], [9.959, 5.845, 7.931], [2.048, 3.235, 6.79], [10.253, 9.068, 12.012], [10.395, 0.1, 8.326], [7.069, 6.736, 9.911], [1.39, 3.783, 9.316], [3.802, 5.15, 6.157], [4.211, 9.707, 9.887], [3.698, 0.094, 12.215], [8.996, 0.065, 7.464], [0.122, 4.236, 11.782], [7.606, 5.9, 11.208], [0.916, 9.347, 8.065], [10.079, 4.059, 13.356], [5.849, 2.588, 9.999], [3.66, 6.138, 12.75], [6.688, 1.162, 6.577], [2.022, 5.777, 10.742], [2.917, 7.122, 7.673], [9.598, 7.961, 14.254], [2.825, 7.514, 22.006], [1.121, 2.975, 20.839], [7.342, 7.137, 19.194], [6.176, -0.119, 25.58], [7.613, 1.551, 19.376], [5.144, 1.016, 15.531], [8.106, 5.658, 23.94], [3.428, 6.379, 16.581], [2.778, 3.172, 18.719], [9.37, 3.617, 23.199], [3.296, 10.051, 16.825], [4.961, 6.299, 20.811], [2.832, 4.457, 17.166], [9.287, 1.752, 20.485], [5.154, 0.214, 17.363], [4.782, 2.991, 19.255], [-0.303, 2.01, 22.278], [4.704, 5.458, 24.45], [8.55, 7.058, 21.816], [5.01, 1.949, 22.641], [3.288, 5.259, 20.809], [3.016, 9.049, 24.408], [5.193, 9.658, 20.765], [9.773, 5.522, 22.71], [7.042, 7.236, 23.234], [8.649, 9.626, 20.95], [6.083, 1.972, 17.956], [1.693, 9.649, 19.129], [6.088, 4.459, 25.424], [0.761, 1.279, 18.482], [-0.192, 7.159, 23.704], [4.936, 9.5, 24.39], [2.119, 7.871, 20.105], [5.92, 8.044, 21.663], [6.85, 2.324, 23.49], [5.616, 5.73, 22.635], [3.409, -0.06, 21.446], [3.69, 2.515, 21.111], [1.428, 2.121, 23.325], [9.889, 5.102, 20.733], [2.18, 0.193, 23.152], [5.502, 7.528, 24.56], [8.239, 3.268, 18.596], [9.37, 6.875, 19.908], [8.871, 0.469, 14.304], [5.821, -0.087, 22.773], [4.062, 3.745, 23.427], [9.675, 8.396, 18.535], [2.949, 6.189, 24.952], [2.456, 3.943, 22.095], [5.798, 4.734, 19.843], [-0.369, 10.149, 19.777], [7.984, 8.915, 23.851], [9.328, 0.449, 23.295], [0.258, 8.198, 20.934], [8.341, 2.045, 25.529], [6.932, 4.899, 15.8], [1.277, 5.284, 22.917], [3.896, 0.935, 23.976], [1.308, -0.091, 16.982], [0.896, 4.659, 17.063], [7.618, 0.574, 24.41], [7.285, 10.072, 16.387], [9.609, 8.925, 22.65], [7.742, 3.7, 24.625], [8.673, 0.15, 18.435], [0.883, 0.419, 21.348], [6.038, 1.741, 20.711], [1.899, 7.316, 23.708], [0.895, 9.248, 23.456], [7.718, 8.772, 18.074], [2.275, 1.289, 19.953], [5.229, 8.542, 17.013], [4.005, 0.891, 18.96], [0.784, 3.451, 14.231], [3.593, 8.157, 16.255], [9.258, 5.656, 18.246], [3.911, 8.444, 14.588], [3.091, 3.322, 15.551], [5.525, 10.172, 13.74], [4.187, 8.037, 19.787], [5.384, 8.731, 12.1], [5.493, 3.223, 15.418], [0.077, 6.757, 16.918], [8.232, 7.633, 16.387], [4.874, 4.156, 17.477], [-0.141, 3.742, 18.977], [1.176, 6.627, 18.954], [8.54, 9.429, 15.219], [6.294, 9.97, 19.078], [10.042, 9.67, 16.241], [7.125, 5.092, 17.978], [6.409, 5.893, 12.361], [7.2, 8.711, 14.144], [7.682, 6.388, 14.476]]}, "run_times": ["melt and quench of 2 cells with the learned potential PET-MAD, 64 runs (167 atoms): 3,238 to 5,527 s each on 4 vCPUs (AMD EPYC, Intel Xeon).", "r²SCAN relaxation, 128 runs (167 atoms): 131 to 953 s each on 16 vCPUs (AMD EPYC, Intel Xeon).", "HSE06 single point, 4 runs (167 atoms): 482 to 805 s each on 16 vCPUs (AMD EPYC, Intel Xeon)."]}